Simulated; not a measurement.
{"formula": "AgNb2PS10", "space_group": "C2/c", "property": "Bader charges", "method": {"name": "r²SCAN+rVV10, with Bader's analysis of the density", "program": "our DFT code", "known_error": "In our tests on over 100 crystals, our DFT code's and VASP's mean charges of an element differed by 0.01 e in the median, and by about 0.3 e at most, in perchlorates, where our DFT code's match a calculation with all the electrons."}, "notes": ["Sites are numbered by element in the order of the structure's list, and are given only where an element's atoms differ by 0.05 e or more.", "A Bader charge is not an oxidation state: in a salt it's usually smaller, and in an alloy it also counts how the atoms share the space.", "Our own script averages the atoms' charges, and gives any maximum of the density on a bond between two like atoms of a non-metal or metalloid to those atoms.", "The remaining notes are on the crystal's structure and ground state.", "r²SCAN+rVV10 puts Cu's and Ag's filled d levels too high, so such a compound's gap is typically 0.6 to 1.1 eV too narrow, and can close."], "structure": {"cell": {"a": 24.162, "b": 7.727, "c": 12.95, "beta": 95.42}, "sites": [["Ag", "8f", 0.055, 0.0227, 0.0871], ["Nb", "8f", 0.1375, 0.4348, 0.2127], ["Nb", "8f", 0.1397, 0.4443, 0.5045], ["P", "8f", 0.0966, 0.109, 0.3605], ["S", "8f", 0.0418, 0.0842, 0.8748], ["S", "8f", 0.0626, 0.3836, 0.0646], ["S", "8f", 0.0647, 0.3572, 0.3483], ["S", "8f", 0.0656, 0.3709, 0.6262], ["S", "8f", 0.1364, 0.0913, 0.2268], ["S", "8f", 0.1522, 0.1144, 0.4895], ["S", "8f", 0.156, 0.344, 0.8586], ["S", "8f", 0.2106, 0.3582, 0.0987], ["S", "8f", 0.2105, 0.452, 0.3709], ["S", "8f", 0.2141, 0.3914, 0.6447]], "relaxed_in": "r²SCAN+rVV10", "starting_structure": "a calculated one from the Materials Project"}, "values": {"mean_charges_e": {"Ag": 0.5, "Nb": 1.71, "P": 1.58, "S": -0.55}, "charges_of_unlike_sites_e": {"S1": -0.76, "S2": -0.44, "S3": -0.79, "S4": -0.44, "S5": -0.73, "S6": -0.77, "S7": -0.41, "S8": -0.36, "S9": -0.43, "S10": -0.36}, "mean_basin_volumes_Å3": {"Ag": 20.1, "Nb": 12.1, "P": 9.9, "S": 24.7}}, "ground_state": {"method": "r²SCAN+rVV10", "program": "our DFT code", "energy_above_hull_meV_per_atom": 0, "magnetic_order": "none"}, "run_times": {"this_property": ["Our DFT code, r²SCAN+rVV10 single point with Bader charges (56 atoms, 36 k-points): 54 s on 16 vCPUs (AMD EPYC)."]}}